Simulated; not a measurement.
{"formula": "YSc5N6", "space_group": "C2/m", "property": "surface energy and band edges", "of": {"face": "(1 0 -1)", "termination": "YSc5N6, with YSc5N6 at 2.28 Å beneath it as cut"}, "method": {"name": "r²SCAN on a slab, with HSE06 for the band edges that are marked so", "program": "dft", "known_error": "In our tests on ten faces, ionisation energies were on average 0.4 eV off in HSE06 and 0.8 in r²SCAN, and up to 1.1 and 1.7 too low (MgO), and seven faces' affinities 0.3 and 0.4 eV off on average, and up to 0.9 and 1.2; the surface energy is untested."}, "notes": ["The cut breaks 15.9 Sc–N (2.22 to 2.29 Å) and 3.2 Y–N (2.35 Å) bonds per nm², for the two new faces together.", "The slab is bare and stoichiometric. A learned potential (PET-OMat) chose its cut and starting positions, from which r²SCAN relaxed it, with its middle held. A reconstruction may have been missed."], "caution": "The crystal's structure or ground state is in some doubt; see the notes after the results.", "values": {"surface_energy_J_per_m2": 1.27, "ionisation_energy_eV": 3.63, "electron_affinity_eV": 3.25, "ionisation_energy_hse06_eV": 3.96, "electron_affinity_hse06_eV": 3.01, "gap_at_face_eV": 0.38, "tensile_surface_stress_averaged_over_directions_N_per_m": 3.1, "outer_atoms_move_out_from_slab_middle_A": {"N": -0.07, "Sc": -0.09, "Y": 0.11}}, "structure": {"cell": {"a": 5.6, "b": 9.701, "c": 5.595, "beta": 109.46}, "sites": [["Y", "2a", 0, 0, 0], ["Sc", "2d", 0, 0.5, 0.5], ["Sc", "4g", 0, 0.3337, 0], ["Sc", "4h", 0, 0.1689, 0.5], ["N", "4i", 0.2582, 0, 0.7446], ["N", "8j", 0.2434, 0.3284, 0.7453]], "relaxed_in": "r²SCAN", "starting_structure": "a calculated one from the Alexandria database", "slab": {"atoms": 96, "thickness_A": 18.3, "surface_cell": {"a": 6.46, "b": 9.7, "gamma": 90.0}}}, "ground_state": {"method": "r²SCAN", "program": "dft", "energy_above_hull_meV_per_atom": 39, "magnetic_order": "none"}, "notes_on_the_results": {"notes": ["The remaining notes are on the crystal's structure and ground state.", "In r²SCAN, a gap as narrow as this crystal's is often half the real one, or less."]}, "run_times": {"this_property": ["The learned potential PET-OMat, first guess at the structure, which DFT may not use (12 atoms): 10 s on 4 vCPUs (AMD EPYC).", "The learned potential PET-OMat, screening and relaxations of candidate slabs, 3 runs (at most 128 atoms): from 37 s (1 face) to 3.5 min (17 faces) on 16 vCPUs, summing to 4.8 min.", "r²SCAN relaxation in a fixed cell (60 atoms, 12 k-points, cell with vacuum, 5 steps): 22 s on 16 vCPUs (AMD EPYC).", "r²SCAN single point, 3 runs: from 17 s (12 atoms, 225 k-points) to 55 s (60 atoms, 16 k-points, cell with vacuum) on 4 vCPUs, summing to 1.9 min.", "r²SCAN relaxation in a fixed cell, 7 runs (12 k-points, cell with vacuum): from 23 s (48 atoms, 5 steps) to 56 s (96 atoms, 4 steps) on 16 vCPUs (AMD EPYC), summing to 4.8 min.", "r²SCAN single point, 12 runs (cell with vacuum): from 9 s (48 atoms, 6 k-points) to 61 s (72 atoms, 20 k-points) on 16 vCPUs (AMD EPYC), summing to 6.4 min.", "r²SCAN single point (12 atoms, 220 k-points): 22 s on 4 vCPUs (AMD EPYC).", "r²SCAN single point with band energies, 4 runs (cell with vacuum): from 64 s (96 atoms, 15 k-points, bands at 14 k-points) to 96 s (96 atoms, 16 k-points, bands at 17 k-points) on 16 vCPUs (AMD EPYC), summing to 5.3 min.", "r²SCAN single point with band energies, 2 runs (12 atoms, bands at 1 k-point): 11 s (5×5×5 k-mesh) and 11 s (135 k-points) on 4 vCPUs (AMD EPYC).", "HSE06 single point with band energies (12 atoms, 5×5×5 k-mesh, bands at 2 k-points): 19 s on 16 vCPUs (AMD EPYC).", "HSE06 single point, 4 runs (6 k-points, cell with vacuum): from 75 s (48 atoms) to 2.1 min (60 atoms) on 16 vCPUs (AMD EPYC), summing to 6.7 min.", "Together these used 7.8 vCPU-hours.", "These runs were for 4 cuts of its faces together."]}}